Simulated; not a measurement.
{"formula": "Zr2TiAuN", "space_group": "P4/mmm", "property": "Bader charges", "method": {"name": "r²SCAN, with Bader's analysis of the density", "program": "our DFT code", "known_error": "In our tests on over 100 crystals, our DFT code's and VASP's mean charges of an element differed by 0.01 e in the median, and by about 0.3 e at most, in perchlorates, where our DFT code's match a calculation with all the electrons."}, "notes": ["A Bader charge is not an oxidation state: in a salt it's usually smaller, and in an alloy it also counts how the atoms share the space.", "Our own script averages the atoms' charges, and gives any maximum of the density on a bond between two like atoms of a non-metal or metalloid to those atoms.", "Electrons between the atoms, as in an electride, count as an atom's unless the density has a maximum there.", "The values leave out spin–orbit coupling.", "The remaining notes are on the crystal's structure and ground state.", "r²SCAN can give a metal moments that are too large, or that the real one lacks, and can choose the wrong order."], "values": {"mean_charges_e": {"Zr": 1.61, "Ti": 1.24, "Au": -2.39, "N": -2.06}, "mean_basin_volumes_Å3": {"Zr": 14.1, "Ti": 11.8, "Au": 30.2, "N": 11.9}}, "structure": {"cell": {"a": 4.478, "c": 4.094}, "sites": [["Zr", "2e", 0, 0.5, 0.5], ["Ti", "1a", 0, 0, 0], ["Au", "1c", 0.5, 0.5, 0], ["N", "1b", 0, 0, 0.5]], "relaxed_in": "r²SCAN", "starting_structure": "a calculated one from the Alexandria database"}, "ground_state": {"method": "r²SCAN", "program": "our DFT code", "energy_above_hull_meV_per_atom": 35, "magnetic_order": "antiferromagnetic"}, "run_times": {"this_property": ["Our DFT code, r²SCAN single point with Bader charges (10 atoms, 512 k-points, spin-polarised): 28 s on 16 vCPUs (AMD EPYC)."]}}